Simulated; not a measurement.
{"formula": "BaRhIrGa2", "space_group": "P4/nmm", "property": "orbital make-up of the electronic states", "method": {"name": "r²SCAN, with Löwdin's projections of the states", "program": "our DFT code", "known_error": "In our tests on 61 crystals, our DFT code and VASP agreed within 0.05 eV on a centre and 1 point on a share nine times in ten, but another choice of orbitals often changes a share by 10 to 60% of itself, and typically moves a centre by 0.1 eV, or by 0.3 for an early metal's d and 0.7 for a metal's p."}, "notes": ["Our DFT code projects the states on free atoms' orbitals, made orthogonal by Löwdin's method, and our own script averages over energy, so counts and shares are approximate.", "A shell's centre is the mean energy of the middle 80% of its filled states, over all its element's atoms, and its marks are the means around their 10% and 90% points. Its count includes its share of the bonds, so a formally empty shell has one too.", "Energies are from the Fermi level, and states are counted down to −12 eV, or −17 for Ba 5p, Ga 4s and Ga 4p. A shell may have gaps between its marks, so its centre is a mean and needn't be a level. Weight in a distant band can pull a mark far out, and the centre too.", "Densities of states are of both spins, and are converged to about 5%, except beside narrow peaks and in dips. Those at the Fermi level are averaged over about 0.1 eV, so beside a steep edge they take in its tail.", "The rest of the states lies in shells that aren't named, such as most elements' outer s, or in no orbital, as between the atoms. Most metals' empty p shells aren't projected on, so their neighbours' counts and shares take in part of that weight.", "The empty d shell of Ba is projected on for the shares, and not for the counts.", "The d shell of Ba is wide enough to take in part of the neighbours' states, so its weight at the Fermi level can be too high.", "These states are calculated without spin–orbit coupling, which would split Ba 5p and Ir 5d."], "structure": {"origin_choice": 2, "cell": {"a": 4.429, "c": 10.251}, "sites": [["Ba", "2c", 0.25, 0.25, 0.2414], ["Rh", "2a", 0.75, 0.25, 0], ["Ir", "2c", 0.25, 0.25, 0.623], ["Ga", "2b", 0.75, 0.25, 0.5], ["Ga", "2c", 0.25, 0.25, 0.8829]], "relaxed_in": "r²SCAN", "starting_structure": "a calculated one from the Open Quantum Materials Database"}, "values": {"filled_shells": {"Ba 5p": {"electrons_per_atom": 5.9, "centre_eV": -13.03, "lower_mark_eV": -13.2, "upper_mark_eV": -11.3}, "Rh 4d": {"electrons_per_atom": 8.5, "centre_eV": -2.16, "lower_mark_eV": -3.8, "upper_mark_eV": -1.1}, "Ir 5d": {"electrons_per_atom": 8.3, "centre_eV": -2.28, "lower_mark_eV": -4.0, "upper_mark_eV": -1.2}, "Ga 4s": {"electrons_per_atom": 1.3, "centre_eV": -6.6, "lower_mark_eV": -8.3, "upper_mark_eV": -2.4}, "Ga 4p": {"electrons_per_atom": 2.1, "centre_eV": -3.15, "lower_mark_eV": -7.7, "upper_mark_eV": -0.8}}, "states_at_the_fermi_level_per_eV_per_atom": 0.42, "mean_states_per_eV_per_atom_in_ranges_from_the_fermi_level": {"−1.5 to 0 eV": 0.58, "−0.3 to 0 eV": 0.37, "0 to 0.3 eV": 0.48, "0 to 1.5 eV": 0.53}, "shares_at_the_fermi_level_percent": {"Ga 4p": 34, "Ir 5d": 23, "Ba 5d": 15, "Rh 4d": 14, "Ga 4s": 6, "the rest": 9}, "states_at_the_fermi_level_per_eV_per_atom_of_its_element": {"Ba 5d": 0.31, "Rh 4d": 0.3, "Ir 5d": 0.48, "Ga 4s": 0.062, "Ga 4p": 0.36}}, "ground_state": {"method": "r²SCAN", "program": "our DFT code", "energy_above_hull_meV_per_atom": 97, "magnetic_order": "none"}, "notes_on_the_results": {"notes": ["Within 1.5 eV of the Fermi level the density of states, per eV and atom and averaged over about 0.1 eV, is highest (1.70) at the lower end of that range. Within 1.5 eV of the Fermi level it is lowest (0.26) at −0.40 eV."]}, "run_times": {"this_property": ["Our DFT code, r²SCAN single point with density of states, 2 runs (10 atoms, 256 k-points, 1,575-point k-mesh for the density of states): 25 to 31 s each on 16 vCPUs (Intel Xeon).", "Of these, the runs added for the analysis of the shells (methods run: r²SCAN) used 8.3 vCPU-minutes.", "Of these, the runs added for the analysis of the Fermi level (methods run: r²SCAN) used 6.7 vCPU-minutes.", "A calculation may also rest on runs that weren't added for it."]}}